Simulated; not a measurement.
{"formula": "Sr4PbSe5", "space_group": "I4/m", "property": "orbital make-up of the electronic states", "method": {"name": "r²SCAN+rVV10, with Löwdin's projections of the states", "program": "our DFT code", "known_error": "In our tests on 61 crystals, our DFT code and VASP agreed within 0.05 eV on a centre and 1 point on a share nine times in ten, but another choice of orbitals often changes a share by 10 to 60% of itself, and typically moves a centre by 0.1 eV, or by 0.3 for an early metal's d and 0.7 for a metal's p."}, "notes": ["Our DFT code projects the states on free atoms' orbitals, made orthogonal by Löwdin's method, and our own script averages over energy, so counts and shares are approximate.", "A shell's centre is the mean energy of the middle 80% of its filled states, over all its element's atoms, and its marks are the means around their 10% and 90% points. Its count includes its share of the bonds, so a formally empty shell has one too.", "Energies are from the valence-band top, and states are counted down to −17 eV. A shell may have gaps between its marks, so its centre is a mean and needn't be a level. Weight in a distant band can pull a mark far out, and the centre too.", "The shares of the highest filled and the lowest empty state are means over any states that are degenerate with them. Those within 0.3 eV can differ, since a flatter band nearby can outweigh that state.", "The rest of the states lies in shells that aren't named, such as most elements' outer s, or in no orbital, as between the atoms. Most metals' empty p shells aren't projected on, so their neighbours' counts and shares take in part of that weight.", "The empty d shell of Sr is projected on for the shares, and not for the counts.", "The d shell of Sr is wide enough to take in part of the neighbours' states, so its weight in the filled states can be too high.", "These states are calculated without spin–orbit coupling, which would split Pb 6p and Se 4p.", "The remaining notes are on the crystal's structure and ground state.", "The gap in r²SCAN+rVV10 is typically 20 to 30% too narrow, by our tests.", "With spin–orbit coupling a gap in r²SCAN+rVV10 is usually too narrow, so it needn't be nearer the real one than the gap without."], "structure": {"cell": {"a": 9.848, "c": 6.219}, "sites": [["Sr", "8h", 0.2008, 0.3988, 0], ["Pb", "2a", 0, 0, 0], ["Se", "2b", 0, 0, 0.5], ["Se", "8h", 0.0999, 0.6997, 0]], "relaxed_in": "r²SCAN+rVV10", "starting_structure": "a calculated one from the Alexandria database"}, "values": {"filled_shells": {"Pb 6s": {"electrons_per_atom": 2.0, "centre_eV": -6.81, "lower_mark_eV": -8.7, "upper_mark_eV": -1.3}, "Pb 6p": {"electrons_per_atom": 1.7, "centre_eV": null, "lower_mark_eV": null, "upper_mark_eV": -1.5}, "Se 4p": {"electrons_per_atom": 5.3, "centre_eV": -1.49, "lower_mark_eV": -2.6, "upper_mark_eV": -0.7}}, "shares_within_0.3_eV_of_the_valence_band_top_percent": {"Se 4p": 62, "Pb 6s": 21, "Sr 4d": 13, "Pb 6p": 2, "the rest": 2}, "shares_within_0.3_eV_of_the_conduction_band_bottom_percent": {"Pb 6p": 60, "Sr 4d": 24, "Se 4p": 6, "the rest": 10}, "shares_of_the_highest_filled_state_percent": {"Se 4p": 64, "Pb 6s": 23, "Sr 4d": 12, "the rest": 1}, "shares_of_the_lowest_empty_state_percent": {"Pb 6p": 82, "Se 4p": 5, "Sr 4d": 2, "the rest": 12}}, "ground_state": {"method": "r²SCAN+rVV10", "program": "our DFT code", "energy_above_hull_meV_per_atom": 4, "magnetic_order": "none"}, "notes_on_the_results": {"notes": ["Part of Pb 6p lies far down, among the s bands, which pull its lower mark down to −11.0 eV, and can pull its centre too, which comes out at −3.17 eV, so neither is given as a value."]}, "run_times": {"this_property": ["Our DFT code, r²SCAN+rVV10 single point with density of states, 2 runs (10 atoms, 5×5×5 k-mesh, 11×11×11 k-mesh for the density of states): 23 to 40 s each on 16 vCPUs.", "Of these, the runs added for the analysis of the shells (methods run: r²SCAN+rVV10) used 6.1 vCPU-minutes.", "Of these, the runs added for the analysis of the band edges (methods run: r²SCAN+rVV10) used 11 vCPU-minutes.", "A calculation may also rest on runs that weren't added for it."]}}